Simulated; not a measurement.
{"formula": "CaNi2Pt", "space_group": "R-3m", "property": "plasma frequency and Fermi velocity", "method": {"name": "r²SCAN", "program": "The DFT code and BoltzTraP2 26.3.1", "known_error": "In our tests on 28 metals, its plasma frequencies missed the measured ones by 13% in the median and were mostly too high, most of all in the magnets Fe and FeSn, at 1.7 and 2.6 times the measured."}, "notes": ["BoltzTraP2 interpolated the bands from 826 irreducible k-points. The sums over the Fermi surface are at 300 K, without spin–orbit coupling. The plasma frequency is Drude's, unscreened. All electrons are taken to have one mean free path λ, which isn't calculated. Correlations that make electrons heavier are left out.", "These are the figures of the magnetic order that is given, and can change much with that order.", "The remaining notes are on the crystal's structure and ground state.", "r²SCAN can give a metal moments that are too large, or that the real one lacks, and can choose the wrong order."], "caution": "The crystal's structure or ground state is in some doubt; see the notes after the results.", "structure": {"cell": {"a": 5.059, "c": 25.387}, "sites": [["Ca", "3a", 0, 0, 0], ["Ca", "6c", 0, 0, 0.1397], ["Ni", "18h", 0.1666, 0.8334, 0.2511], ["Pt", "3b", 0, 0, 0.5], ["Pt", "6c", 0, 0, 0.3319]], "relaxed_in": "r²SCAN", "starting_structure": "a calculated one from the Open Quantum Materials Database"}, "values": {"plasma_frequency_eV": 3.25, "rms_fermi_velocity_1e5_m_per_s": 3.29, "resistivity_times_mean_free_path_1e-16_ohm_m2": 17.0, "lowest_plasma_frequency_eV": 3.12, "highest_plasma_frequency_eV": 3.32, "resistivity_times_mean_free_path_along_best_axis_1e-16_ohm_m2": 16.1, "resistivity_times_mean_free_path_along_worst_axis_1e-16_ohm_m2": 19.3, "spin_polarisation_of_current_percent": 15}, "ground_state": {"method": "r²SCAN", "program": "dft", "energy_above_hull_meV_per_atom": 97, "magnetic_order": "ferromagnetic", "kind_of_order_is_decided_in_this_method": false}, "notes_on_the_results": {"notes": ["The plasma frequency is 3.32 eV in the ab plane and 3.12 along c, with a root mean square of 3.25.", "The resistivity times λ is 16.1 × 10⁻¹⁶ Ω m² in the ab plane and 19.3 along c, with a harmonic mean of 17.0.", "The mean plasma frequency is 2.47 eV for the majority spin and 2.12 eV for the minority spin, which add in squares. In these sums the two spins have 0.15 and 0.44 states per eV and atom, with root-mean-square velocities of 5.01 and 2.48 × 10⁵ m/s. With one relaxation time, the current's spin polarisation is 15%, in favour of the majority spin.", "The remaining notes are on the crystal's structure and ground state.", "The magnetic order is undecided, since the lowest states are too close to rank with confidence."]}, "run_times": {"this_property": ["r²SCAN single point with band energies, 8 runs (12 atoms, 512 k-points, spin-polarised): from 21 s (bands at 58 k-points) to 82 s (bands at 320 k-points) on 16 vCPUs (Intel Xeon), summing to 8.4 min.", "BoltzTraP2, band interpolation and Boltzmann transport, 4 runs (12 atoms, 19 bands): from 6 s (58 irreducible k-points) to 10 s (826 irreducible k-points) on 4 vCPUs (Intel Xeon), summing to 29 s.", "Together these used 2.3 vCPU-hours."]}}